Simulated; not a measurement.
{"formula": "Cs2PuO2Cl4", "space_group": "C2/m", "property": "infrared spectrum", "method": {"name": "r²SCAN+rVV10, from the harmonic vibrations at Γ and the Born charges, with those charges from Berry phases, and with the electronic permittivity in HSE06", "program": "dft", "known_error": "In our tests of r²SCAN on 200 measured infrared and Raman lines of 41 crystals, half of the frequencies were within 1.6% and nine in ten within 7%, soft ones worst, but no intensity was compared with a measurement; none of those tests was on a magnet."}, "notes": ["In our tests HSE06's electronic permittivity was 5% below the measured one in MnO, and 7 to 25% below PBEsol+U's in four oxides.", "By symmetry, the optical modes are 7Ag + 5Bg, seen in Raman spectra alone; and 5Au + 7Bu, seen in infrared spectra alone.", "Only a few kinds of bond are examined in naming a mode's motion, so it may also stretch others.", "The lines are at their harmonic, transverse frequencies. Stability away from Γ wasn't calculated. Intensities are areas, averaged over directions and for a mole of the formula as it's written. A relative one has the largest as 100, and is null where symmetry forbids the line. Brackets give the direction of the field that is absorbed. Only the main shares of the kinetic energy are given.", "The values leave out spin–orbit coupling.", "The remaining notes are on the crystal's structure and ground state.", "A partly filled 5f shell has several states in r²SCAN, and a calculation can end in one that is up to 0.1 eV per atom above the lowest, with another gap and another ranking of the magnetic orders.", "r²SCAN puts the filled 5f levels of plutonium too high and the empty ones too low, so the real gap may be much wider than r²SCAN's, as it was by 1.5 to 2 eV in our tests of three dioxides.", "r²SCAN+rVV10 can choose the wrong magnetic order, or give one to a crystal that really has none."], "caution": "The crystal's structure or ground state is in some doubt; see the notes after the results.", "values": {"infrared_active_lines": 12, "strongest_line_cm-1": 941, "its_intensity_km_per_mol": 571, "total_intensity_km_per_mol": 1301, "highest_polar_longitudinal_frequency_cm-1": 964, "lines": [{"frequency_cm-1": 40, "symmetry": "Bg", "relative_intensity": null, "raman_active": true, "kinetic_energy": "Cs 71%, Cl 17%"}, {"frequency_cm-1": 50, "symmetry": "Ag", "relative_intensity": null, "raman_active": true, "kinetic_energy": "Cs 81%, Cl 15%"}, {"frequency_cm-1": 55, "symmetry": "Ag", "relative_intensity": null, "raman_active": true, "kinetic_energy": "Cs 95%"}, {"frequency_cm-1": 58, "symmetry": "Au (∥ b)", "relative_intensity": 4, "raman_active": false, "kinetic_energy": "Cs 56%, Pu 29%"}, {"frequency_cm-1": 64, "symmetry": "Bu (⊥ b)", "relative_intensity": 3, "raman_active": false, "kinetic_energy": "Cs 52%, Pu 38%"}, {"frequency_cm-1": 65, "symmetry": "Bu (⊥ b)", "relative_intensity": 4, "raman_active": false, "kinetic_energy": "Cs 53%, Pu 34%"}, {"frequency_cm-1": 76, "symmetry": "Bg", "relative_intensity": null, "raman_active": true, "kinetic_energy": "Cl 78%"}, {"frequency_cm-1": 91, "symmetry": "Bg", "relative_intensity": null, "raman_active": true, "kinetic_energy": "Cl 69%, Cs 20%"}, {"frequency_cm-1": 100, "symmetry": "Ag", "relative_intensity": null, "raman_active": true, "kinetic_energy": "Cl 60%, O 22%, Cs 18%"}, {"frequency_cm-1": 113, "symmetry": "Bu (⊥ b)", "relative_intensity": 8, "raman_active": false, "kinetic_energy": "Cl 82%"}, {"frequency_cm-1": 116, "symmetry": "Au (∥ b)", "relative_intensity": 6, "raman_active": false, "kinetic_energy": "Cl 92%"}, {"frequency_cm-1": 120, "symmetry": "Bu (⊥ b)", "relative_intensity": 9, "raman_active": false, "kinetic_energy": "Cl 81%"}, {"frequency_cm-1": 120, "symmetry": "Au (∥ b)", "relative_intensity": 3, "raman_active": false, "kinetic_energy": "Cl 96%"}, {"frequency_cm-1": 132, "symmetry": "Ag", "relative_intensity": null, "raman_active": true, "kinetic_energy": "Cl 94%"}, {"frequency_cm-1": 138, "symmetry": "Bg", "relative_intensity": null, "raman_active": true, "kinetic_energy": "O 63%, Cl 37%", "motion": "turns PuO₂ groups"}, {"frequency_cm-1": 200, "symmetry": "Ag", "relative_intensity": null, "raman_active": true, "kinetic_energy": "O 74%, Cl 26%", "motion": "turns PuO₂ groups"}, {"frequency_cm-1": 220, "symmetry": "Bg", "relative_intensity": null, "raman_active": true, "kinetic_energy": "Cl 99%", "motion": "stretches Pu–Cl"}, {"frequency_cm-1": 235, "symmetry": "Au (∥ b)", "relative_intensity": 36, "raman_active": false, "kinetic_energy": "Cl 81%", "motion": "stretches Pu–Cl"}, {"frequency_cm-1": 241, "symmetry": "Bu (⊥ b)", "relative_intensity": 34, "raman_active": false, "kinetic_energy": "Cl 83%", "motion": "stretches Pu–Cl"}, {"frequency_cm-1": 255, "symmetry": "Ag", "relative_intensity": null, "raman_active": true, "kinetic_energy": "Cl 100%", "motion": "stretches Pu–Cl"}, {"frequency_cm-1": 300, "symmetry": "Bu (⊥ b)", "relative_intensity": 9, "raman_active": false, "kinetic_energy": "O 86%", "motion": "bends PuO₂ groups"}, {"frequency_cm-1": 302, "symmetry": "Au (∥ b)", "relative_intensity": 12, "raman_active": false, "kinetic_energy": "O 84%, Pu 16%", "motion": "bends PuO₂ groups"}, {"frequency_cm-1": 829, "symmetry": "Ag", "relative_intensity": null, "raman_active": true, "kinetic_energy": "O 100%", "motion": "stretches Pu–O symmetrically"}, {"frequency_cm-1": 941, "symmetry": "Bu (⊥ b)", "relative_intensity": 100, "raman_active": false, "kinetic_energy": "O 88%", "motion": "stretches Pu–O antisymmetrically"}]}, "structure": {"cell": {"a": 11.721, "b": 7.63, "c": 5.769, "beta": 99.93}, "sites": [["Cs", "4i", 0.3371, 0, 0.6833], ["Pu", "2a", 0, 0, 0], ["O", "4i", 0.115, 0, 0.2365], ["Cl", "8j", 0.1018, 0.2526, 0.7914]], "relaxed_in": "r²SCAN+rVV10", "starting_structure": "a measured one from the Crystallography Open Database"}, "ground_state": {"method": "r²SCAN+rVV10", "program": "dft", "energy_above_hull_meV_per_atom": 0, "magnetic_order": "ferromagnetic", "kind_of_order_is_decided_in_this_method": false}, "notes_on_the_results": {"notes": ["The Born charges, as means over directions and each element's atoms, are 1.38 for Cs, 3.59 for Pu, −0.96 for O and −1.11 for Cl. A line's dipole needn't follow from the mean Born charges, since their principal values run from −2.05 to −0.40 for O and from −1.88 to −0.59 for Cl.", "The remaining notes are on the crystal's structure and ground state.", "The ground state's moments on plutonium are the spins alone, without the orbital moments that spin–orbit coupling brings. The real moments on plutonium, and their order, may be quite different, or they may vanish.", "The magnetic order is undecided, since the lowest states are too close to rank with confidence.", "The gap depends on the order: in r²SCAN+rVV10 and on the same k-points, another state, with opposed spins and no net moment, has a gap that is 0.09 eV wider."]}, "run_times": {"this_property": ["r²SCAN+rVV10 finite-difference Γ-point phonons with their ground state (9 atoms, 105 k-points, spin-polarised): 21 min on 16 vCPUs (AMD EPYC).", "r²SCAN+rVV10 single point with Berry-phase polarisation, 17 runs (9 atoms, 252 k-points, spin-polarised): 38 s to 4.3 min each on 16 vCPUs, summing to 31 min.", "HSE06 single point (9 atoms, 32 k-points, spin-polarised): 2.2 min on 16 vCPUs (AMD EPYC).", "HSE06 DFPT permittivity and Born charges with their ground state (9 atoms, 32 k-points, 64-point k-mesh for the field's response in a reduced basis, 288-point k-mesh for the sum of the electric susceptibility, 2×2×2 k-mesh for the exact exchange in that response, spin-polarised): 78 min on 32 vCPUs (Intel Xeon).", "Together these used 56 vCPU-hours."]}}